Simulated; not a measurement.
{"formula": "Ti5Mo4Pd", "space_group": "P4/mmm", "property": "plasma frequency and Fermi velocity", "method": {"name": "r²SCAN", "program": "The DFT code and BoltzTraP2 26.3.1", "known_error": "In our tests on 28 metals, its plasma frequencies missed the measured ones by 13% in the median and were mostly too high, most of all in the magnets Fe and FeSn, at 1.7 and 2.6 times the measured."}, "notes": ["BoltzTraP2 interpolated the bands from 2079 irreducible k-points. The sums over the Fermi surface are at 300 K, without spin–orbit coupling. The plasma frequency is Drude's, unscreened. All electrons are taken to have one mean free path λ, which isn't calculated. Correlations that make electrons heavier are left out."], "values": {"plasma_frequency_eV": 5.07, "rms_fermi_velocity_1e5_m_per_s": 3.41, "resistivity_times_mean_free_path_1e-16_ohm_m2": 7.21, "lowest_plasma_frequency_eV": 3.33, "highest_plasma_frequency_eV": 5.74, "resistivity_times_mean_free_path_along_best_axis_1e-16_ohm_m2": 5.71, "resistivity_times_mean_free_path_along_worst_axis_1e-16_ohm_m2": 15.2}, "structure": {"cell": {"a": 3.16, "c": 15.698}, "sites": [["Ti", "1a", 0, 0, 0], ["Ti", "2g", 0, 0, 0.202], ["Ti", "2g", 0, 0, 0.396], ["Mo", "2h", 0.5, 0.5, 0.0986], ["Mo", "2h", 0.5, 0.5, 0.3011], ["Pd", "1d", 0.5, 0.5, 0.5]], "relaxed_in": "r²SCAN", "starting_structure": "a calculated one from the Alexandria database"}, "ground_state": {"method": "r²SCAN", "program": "dft", "energy_above_hull_meV_per_atom": 70, "magnetic_order": "none"}, "notes_on_the_results": {"notes": ["The plasma frequency is 5.74 eV in the ab plane and 3.33 along c, with a root mean square of 5.07. On their own k-mesh, these sums have 1.32 states per eV and atom at the Fermi level.", "The resistivity times λ is 5.71 × 10⁻¹⁶ Ω m² in the ab plane and 15.2 along c, with a harmonic mean of 7.21."]}, "run_times": {"this_property": ["r²SCAN single point with band energies (10 atoms, 324 k-points, bands at 63 k-points): 16 s on 4 vCPUs (AMD EPYC).", "r²SCAN single point with band energies, 9 runs (10 atoms, 324 k-points): from 5 s (bands at 144 k-points) to 23 s (bands at 320 k-points) on 16 vCPUs (AMD EPYC), summing to 2.3 min.", "BoltzTraP2, band interpolation and Boltzmann transport, 5 runs (10 atoms, 13 bands): from 4 s (63 irreducible k-points) to 31 s (2,079 irreducible k-points) on 4 vCPUs (Intel Xeon), summing to 56 s.", "Together these used 42 vCPU-minutes."]}}